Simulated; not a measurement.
{"formula": "CaNb2O6", "space_group": "Pbcn", "property": "relaxed structure and ground state", "method": {"name": "rVV10", "program": "VASP 6.6.1", "in_general": "The crystal is relaxed with density functional theory in VASP, a plane-wave PAW code, using rVV10, a nonlocal van der Waals functional, with spin. DFT starts from a learned potential's guess (PET-MAD or PET-OMat) where that lies near the starting structure, and from the starting structure too where the guess goes far. A few collinear magnetic orders are tried wherever a moment survives, and the relaxation keeps the starting symmetry unless such an order lowers it. All this is at 0 K, for perfectly ordered crystals, without zero-point energy, spin–orbit coupling or a Hubbard U. VASP gives the energies, forces and stresses, and our own optimiser moves the atoms and the cell, with the stress corrected for the finite cutoff."}, "structure": {"cell": {"a": 15.089, "b": 5.853, "c": 5.267}, "sites": [["Ca", "4c", 0, 0.2178, 0.25], ["Nb", "8d", 0.1647, 0.314, 0.7049], ["O", "8d", 0.0878, 0.0988, 0.5963], ["O", "8d", 0.0995, 0.4276, 0.9982], ["O", "8d", 0.2432, 0.3603, 0.3806]], "relaxed_in": "rVV10", "starting_structure": "a measured one from the Crystallography Open Database", "before_relaxation": {"space_group": "Pbcn", "cell": {"a": 14.926, "b": 5.752, "c": 5.204}, "sites": [["Ca", "4c", 0, 0.2244, 0.25], ["Nb", "8d", 0.1653, 0.3166, 0.7013], ["O", "8d", 0.0893, 0.0997, 0.596], ["O", "8d", 0.1003, 0.428, 0.9944], ["O", "8d", 0.2424, 0.3649, 0.3734]]}}, "values": {"volume_Å3_per_atom": 12.92, "density_g_per_cm3": 4.6, "formation_energy_eV_per_atom": -3.093, "band_gap_eV": 3.69, "least_direct_gap_eV": 3.75, "magnetic_order": "none"}, "measured": ["Measured at an unlisted temperature: a = 14.926 Å, b = 5.752 Å and c = 5.204 Å (Cummings and Simonsen, American Mineralogist 55, 90, 1970; COD 9000191). The relaxed volume is 4.1% larger. In the measured cell, the relaxed fractional coordinates put every atom within 0.05 Å of its measured place."], "notes_on_the_results": {"notes": ["Relaxed CaNb₂O₆: space group Pbcn, 36 atoms in the primitive cell, 12.92 Å³ per atom, 4.60 g/cm³", "Neighbours: Ca has 8 O (6 at 2.35 to 2.42 and 2 at 2.88 Å). Nb has 6 O (5 at 1.81 to 2.11 and 1 at 2.43 Å) [NbO₆ octahedron, uneven bonds, angles 71 to 104°]. O1 has 1 Nb at 1.81 Å and 2 Ca at 2.36 and 2.42 Å. O2 has 2 Nb at 1.95 and 2.11 Å (115° apart) and 2 Ca at 2.35 and 2.88 Å. O3 has 3 Nb (1 at 1.96, 1 at 2.10 and 1 at 2.43 Å, the nearest two 136° apart). The shortest Nb–Nb distance is 3.42 Å, Ca–Nb 3.50 Å and Ca–Ca 3.67 Å.", "Formation energy: −3.093 eV per atom, from fcc Ca (space group Fm-3m), bcc Nb (space group Im-3m) and O₂ molecules.", "Magnetism: no moments survive from a start with parallel spins.", "Band gap (rVV10): 3.69 eV, indirect, from a point near k = (0, 0, 0.31) to Γ. The least direct gap is 3.75 eV, at a point near k = (0, 0, 0.23). Here k is in the reciprocal axes of the conventional cell."]}, "run_times": {"this_calculation": ["VASP, rVV10 single point, 2 runs (36 atoms): 4.5 min (12 k-points, spin-polarised, light settings) and 8.5 min (50 k-points) on 32 vCPUs.", "The learned potential PET-OMat, finite-difference Hessian to precondition DFT's relaxation (36 atoms): 11 s on 4 vCPUs (AMD EPYC).", "VASP, rVV10 relaxation (36 atoms, 12 k-points, 4 steps): 14 min on 32 vCPUs (Intel Xeon).", "VASP, rVV10 single point with band energies (36 atoms, 24 k-points, bands at 79 k-points): 16 min on 32 vCPUs (AMD EPYC).", "Together these used 23 vCPU-hours."]}}